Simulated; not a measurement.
{"formula": "Rb2PbO3", "space_group": "Cmc2_1", "property": "electric field gradients and quadrupole couplings", "method": {"name": "r²SCAN", "program": "dft", "known_error": "In our tests on 74 crystals, 83 quadrupole couplings of various elements lay typically 10% from the measured ones, and within 25% four times in five, though small ones can be far off."}, "notes": ["The gradients are for atoms at rest. Vzz is the tensor's principal value of largest size. A coupling is the size of eQVzz/h, for the isotope's tabulated quadrupole moment Q (Stone, IAEA, INDC(NDS)-0833, 2021). A site's number counts its element's sites in the structure's order.", "Spin–orbit coupling is left out, which can move the gradients at and beside Pb. In our tests it moved some heavy elements' by next to nothing, and Bi's in Bi₂Se₃ by over half.", "We haven't compared a gradient at Pb with measurement, so the known error doesn't cover it.", "The remaining notes are on the crystal's structure and ground state.", "The gap in r²SCAN is typically 20 to 30% too narrow, by our tests."], "structure": {"cell": {"a": 10.932, "b": 7.411, "c": 6.048}, "sites": [["Rb", "8b", 0.1622, 0.143, 0], ["Pb", "4a", 0, 0.4069, 0.4741], ["O", "4a", 0, 0.1391, 0.4014], ["O", "8b", 0.1295, 0.5216, 0.2343]], "relaxed_in": "r²SCAN", "starting_structure": "a measured one from the Crystallography Open Database"}, "values": {"sites": {"Rb": {"Vzz_1e21_V_per_m2": -2.3, "asymmetry": 0.61, "Vzz_axis": "at 37° to its shortest bond (to O)", "isotope": "87Rb", "quadrupole_coupling_size_MHz": 7.43, "highest_NQR_line_MHz": 3.93}, "Pb": {"Vzz_1e21_V_per_m2": -18.3, "asymmetry": 0.48}, "O1": {"Vzz_1e21_V_per_m2": 13.9, "asymmetry": 0.05, "isotope": "17O", "quadrupole_coupling_size_MHz": 8.61, "highest_NQR_line_MHz": 2.58}, "O2": {"Vzz_1e21_V_per_m2": -8.04, "asymmetry": 0.79, "isotope": "17O", "quadrupole_coupling_size_MHz": 4.98, "highest_NQR_line_MHz": 1.36}}}, "ground_state": {"method": "r²SCAN", "program": "dft", "energy_above_hull_meV_per_atom": 0, "magnetic_order": "none"}, "run_times": {"this_property": ["r²SCAN single point with electric field gradients (12 atoms, 150 k-points): 19 s on 4 vCPUs (AMD EPYC)."]}}